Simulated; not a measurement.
{"film": "amorphous Ga₂O₃", "defect": "an oxygen vacancy", "series": "Oxygen vacancies in amorphous Ga₂O₃, from site to site", "method": "Plane-wave PAW DFT in our DFT code, at the one k-point (¼, ¼, ¼) and at the film's own fixed lattice. r²SCAN found the structures, with the middle of a smooth cutoff at 330 eV in the searches and then at 540 eV. HSE06, DD-PBE0 and HISS are single points at those structures, at 510 eV. DD-PBE0 has 1/ε∞ = 0.307 of exact exchange, by the film's calculated ε∞, and HISS is a double range-separated hybrid. An even number of electrons was relaxed without spin, and then tested for a lower magnetic state in r²SCAN, but in the hybrids only at saddles with a narrow gap. \"HSE06, relaxed\" is no single point, but has each structure converged again in HSE06. At each charge DFT relaxed starting structures about the site, and for a full shell that stayed there a learned potential proposed more. The lowest form at the site was taken, which needn't be the lowest in the cell. Where hops were searched, it then settled, step by step, into any lower minimum that it reaches with its electrons kept, either over less than 0.2 eV or, if that minimum is no hop away, by a way no higher than its lowest hop. Values are for the settled form unless they say otherwise. A vacancy lies at that O site of the perfect film which is left over when all O are matched to those by the least movement, so it can move while trapped electrons stay on some of the same metals. An ionised one often settles at another site, and its main level then includes that move. Annealing, which wasn't done, would let an ionised one find lower sites and the glass close up further about it, and so raise its levels. A formation energy has the Fermi level at the conduction edge, counts O from ½O₂ and H from ½H₂ at rest, and has Kumagai and Oba's correction for a charge's images. A level (q/q′) is the Fermi level at which those charges tie. Levels are counted from the same method's conduction edge in the perfect cell, with its atoms at rest, so a negative one is in the gap and a positive one in the band. That edge is at Γ, from a 2×2×2 mesh. Electrons that spread over more than a quarter of the atoms are the band's, and give no value. Atoms' shares and charges, lengths and harmonic wavenumbers are r²SCAN's. A free energy adds the ideal gas and three modes for each atom that comes or goes, and no other change in the film's vibrations or edges. To see whether the glass itself had relaxed, each full shell's form was undone, with any missing O put back in the best of up to 25 holes. A form one hop away wasn't, and may include such a gain. It's the end of one of the lowest few hops, and others may end lower. In, Ga and Zn count as bonded to O within 2.65, 2.35 and 2.5 Å, and to H within 2.45, 2.2 and 2.25. A bond to O is broken or made if it passes that by 0.15 Å on both sides. Coordinates are in Å from the O, the vacant site, the H or the middle of two H.", "film's_making": "The film is modelled by 8 cubic, periodic and stoichiometric cells of 180 atoms, with no surface and no hydrogen of their own. A learned potential cooled each from a melt, at 10 K/ps from 1,900 to 700 K, at no pressure. r²SCAN relaxed the cells to zero pressure, though a cube keeps a shear stress of about 1 GPa, and aged them: it put a vacancy (neutral, and +2) or a proton at each O, or a hydride beside each metal atom, relaxed, undid that and relaxed again, and kept any form that was over 0.04 eV lower with no O–O or metal–metal bond. A wider search can still find lower ones. A sputtered or ALD film isn't made so, and its structure may differ.", "known_errors": "At 34 sites r²SCAN's search was repeated with twice the effort and another seed. Of their 60 forms, 49 kept their energy within 0.05 eV. Seven came out lower, by up to 0.4 eV (about 30% of r²SCAN's gap), and four higher, by up to 0.75. Forms in five compositions were relaxed again in cells eight times as large, in r²SCAN at the lower cutoff and with no new search. Some bare vacancies then gave their electrons to the band, and fell by 0.4 to 1.5 eV (30% of r²SCAN's gap or more), so the small cell can hold forms that a film wouldn't. They were all three neutral ones whose filled level lay within 0.3 eV of the conduction edge, three of 13 from there to 0.7, and seven of nine at +1 within 0.6, but none of 13 deeper forms. With electrons kept at the defect, 39 levels moved by 0.05 eV (root mean square; 4% of that gap), and 81 formation energies by 0.06, but 20 others, in which more than five atoms move over 0.5 Å, by 0.18 (15%). At the same structures, 16 r²SCAN levels differed in VASP by 0.04 eV, and 40 formation energies by 0.07 (root mean squares; 3 and 5% of the gap). From each method's conduction edge, 29 levels lay on average 0.57 eV higher in r²SCAN than in the RPA with G₀W₀'s edge, and 0.40 higher in HSE06 (19 and 14% of G₀W₀'s gap). DD-PBE0's and HISS's differed from the RPA's by 2 and 5% of it (root mean squares), though their gaps are 17% wider. Where the ionised vacancy barely stays at its site, how far it settles depends on the search. ", "lab_check": "We found no measured thermodynamic level or formation energy of this defect in an amorphous film, so those and their trends with composition are unchecked. In crystalline ZnO, each method makes the vacancy deep, with no stable +1 charge, as is observed. Its filled level's depth there was 32% (1.0 eV) less than its absorption peak's energy in HSE06, which misses our bar of 0.8 eV, and 9 to 11% less in DD-PBE0 and HISS. With no bar set, 53 neutral vacancies' filled levels in amorphous InGaZnO₄ were compared with the mean optical depths of states in two sorts of transistor, which were put down to vacancies only by comparison with DFT. On average HSE06's were 17 and 31% too shallow, DD-PBE0's 36 and 13% too deep, and HISS's within 15%. HSE06's gap of amorphous InGaZnO₄ is 21% under measured ones, and DD-PBE0's and HISS's are 8 to 9% over.", "cell": {"atoms": "Ga72 O108", "side_Å": 12.96, "film's_density_g/cm³": 5.26}, "site": "cell 8, site 83 (Ga3), an O that was chosen at random, apart from its cell's others", "that_O_in_the_perfect_film": {"its_metals_(and_how_many_O_each_has)": "Ga at 1.82 Å (4 O), Ga at 1.91 Å (5 O), Ga at 1.95 Å (5 O)", "Bader_charge_e": -1.34, "electron's_potential_energy_over_the_mean_at_O_eV": 0.39, "atoms_within_3.5_Å_xyz": "O 0.00 0.00 0.00; Ga 0.79 0.12 -1.64; Ga 0.74 0.84 1.54; Ga -0.95 -1.48 0.84; O -0.28 -0.62 2.35; O 0.21 -2.75 0.10; O -0.41 2.32 1.49; O 2.12 -1.16 -1.44; O 2.59 0.77 0.88; O -2.71 -0.94 0.41; O -0.48 -0.57 -2.83; O 0.39 1.77 -2.36; Ga 2.03 -2.41 -0.07"}, "cell's_gap_eV": {"r²SCAN": 2.52, "HSE06": 3.67, "DD-PBE0": 4.97, "HISS": 4.71, "HSE06, relaxed": 3.71}, "calculated_static_permittivity_in_the_correction": 11.1, "charges": [{"charge": "+2", "starting_structures": "26", "film's_change": {"furthest_move": "O by 1.24 Å", "move_over_0.5_Å": "4 O and 3 Ga", "bonds_broken": "3 Ga–O", "bonds_made": "5 Ga–O"}, "atoms_within_3.5_Å_xyz": "Ga -1.12 -1.64 1.02; O -0.27 -0.43 2.18; Ga 0.80 1.21 2.01; Ga 1.14 0.32 -2.20; O -0.45 2.26 0.97; O 0.17 -2.57 0.09; O 2.15 -1.02 -1.34; O 2.41 0.85 1.05; O -0.52 -0.40 -2.75; O -2.68 -0.87 0.38; Ga 2.02 -2.25 0.04; O 0.31 1.95 -2.40", "formation_energy_eV": {"r²SCAN": 4.37, "HSE06": 4.87, "DD-PBE0": 6.14, "HISS": 6.31, "HSE06, relaxed": 4.91}, "of_which_the_images'_correction_in_r²SCAN_eV": 0.3}, {"charge": "+1", "starting_structures": "7, of which 5 gave electrons to the conduction band", "trapped_electrons": {"of_the_highest_filled_level": "Ga with 3 O has 32% (and gains 0.51 e), Ga with 4 O has 10% (and gains 0.16 e)", "closest_of_those_metals": "Ga–Ga at 3.13 Å, against 3.26 in the perfect film"}, "film's_change": {"furthest_move": "Ga by 0.33 Å"}, "trapped_electrons'_Kohn–Sham_level_eV": {"r²SCAN": -1.49, "HSE06": -2.13, "DD-PBE0": -3.27, "HISS": -2.76, "HSE06, relaxed": -2.16}, "formation_energy_eV": {"r²SCAN": 5.18, "HSE06": 5.36, "DD-PBE0": 6.05, "HISS": 6.27, "HSE06, relaxed": 5.38}, "of_which_the_images'_correction_in_r²SCAN_eV": 0.15}, {"charge": "0", "starting_structures": "34, of which 1 gave electrons to the conduction band", "trapped_electrons": {"of_the_highest_filled_level": "Ga with 3 O has 20% (and gains 0.64 e), Ga with 3 O has 18% (and gains 0.62 e)", "closest_of_those_metals": "Ga–Ga at 2.43 Å, against 3.26 in the perfect film"}, "film's_change": {"furthest_move": "Ga by 0.60 Å", "move_over_0.5_Å": "1 Ga", "bonds_broken": "1 Ga–O"}, "atoms_within_3.5_Å_xyz": "Ga 0.65 0.81 0.94; Ga 0.66 0.18 -1.40; O -0.21 -0.57 2.07; Ga -1.11 -1.75 0.97; O -0.45 2.27 1.36; O 0.17 -2.71 0.04; O 2.06 -1.12 -1.37; O -0.54 -0.54 -2.67; O -2.66 -0.91 0.38; O 2.58 0.87 1.07; O 0.40 1.79 -2.37; Ga 2.02 -2.38 -0.02", "trapped_electrons'_Kohn–Sham_level_eV": {"r²SCAN": -1.96, "HSE06": -2.76, "DD-PBE0": -3.92, "HISS": -3.46, "HSE06, relaxed": -2.78}, "formation_energy_eV": {"r²SCAN": 4.02, "HSE06": 3.89, "DD-PBE0": 4.05, "HISS": 4.36, "HSE06, relaxed": 3.89}, "a_lower_form_one_hop_away": {"hop": "the vacancy moves", "barrier_in_r²SCAN_eV": 2.33, "formation_energy_eV": {"r²SCAN": 3.8, "HSE06": 3.63, "DD-PBE0": 3.75, "HISS": 4.03, "HSE06, relaxed": 3.63}}}], "level_(+2/0)_from_the_conduction_edge_eV": {"r²SCAN": -0.17, "HSE06": -0.49, "DD-PBE0": -1.04, "HISS": -0.97, "HSE06, relaxed": -0.51}, "that_level_with_the_lower_forms_one_hop_away_eV": {"r²SCAN": -0.28, "HSE06": -0.62, "DD-PBE0": -1.19, "HISS": -1.14, "HSE06, relaxed": -0.64}, "stable_charge_at_the_conduction_edge,_before_any_hop": {"r²SCAN": "0", "HSE06": "0", "DD-PBE0": "0", "HISS": "0", "HSE06, relaxed": "0"}, "those_methods_agree_on_it": true, "levels_with_every_charge_at_the_chosen_site_eV": {"(+2/+1)": {"r²SCAN": 0.81, "HSE06": 0.5, "DD-PBE0": -0.09, "HISS": -0.04, "HSE06, relaxed": 0.47}, "(+1/0)": {"r²SCAN": -1.16, "HSE06": -1.47, "DD-PBE0": -2.0, "HISS": -1.9, "HSE06, relaxed": -1.49}}, "correlation_energy_U_there,_the_second_electron's_level_less_the_first's_eV": {"r²SCAN": -1.96, "HSE06": -1.96, "DD-PBE0": -1.91, "HISS": -1.86, "HSE06, relaxed": -1.96}, "note_on_the_runs": "A run of rough relaxations has up to four, with the time of all and the steps of the longest.", "run_times": ["rough r²SCAN relaxations of a search, in our DFT code, 28 runs (179 to 180 atoms): 46 to 567 s each on 8 vCPUs (AMD EPYC).", "relaxations with a learned potential, and not DFT, 2 runs (179 atoms): 6 s each on one shared H100.", "r²SCAN relaxation and single point, in our DFT code, 4 runs (179 to 180 atoms): 269 to 856 s each on 8 vCPUs (AMD EPYC, Intel Xeon).", "single points in HSE06, DD-PBE0, HISS, with the search for lower states, in our DFT code, 3 runs (179 to 180 atoms): 39 to 52 s each on one H200.", "HSE06 relaxation and single point, in our DFT code, 3 runs (179 to 180 atoms): 18 to 30 s each on one H200.", "rough r²SCAN relaxations of a search, in our DFT code, 4 runs (179 atoms): 265 to 718 s each on 4 vCPUs (AMD EPYC, Intel Xeon).", "single points in HSE06, DD-PBE0, HISS, with the search for lower states, in our DFT code (179 atoms): 179 s on one H100.", "HSE06 relaxation and single point, in our DFT code (179 atoms): 69 s on one H100.", "the molecule O₂ in each method, in our DFT code (2 atoms): 46 s on one H200.", "r²SCAN force constants by finite differences, in our DFT code (180 atoms): 331 s on 8 vCPUs (AMD EPYC).", "single points in r²SCAN, HSE06, DD-PBE0, HISS, with the search for lower states, in our DFT code (180 atoms): 123 s on one H200.", "single points in HSE06, with the search for lower states, in our DFT code (180 atoms): 40 s on one H200."]}